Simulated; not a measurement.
{"formula": "Ca5CoO6", "space_group": "C2/m", "property": "orbital make-up of the electronic states", "method": {"name": "r²SCAN+U (U = 2.3 eV on Co), with Löwdin's projections of the states", "program": "our DFT code", "known_error": "In our tests on eleven compounds of Cr to Ni, VASP's U, which acts on other orbitals than our DFT code's, gave the d states 1 to 9 points more of the valence edge, in one made the lowest empty state another band's, and moved the d states' centre up by up to 0.4 eV and the anion's p down by up to 0.6 in the five where those were compared, while another choice of orbitals often changes a share by 10 to 60% of itself."}, "notes": ["Our DFT code projects the states on free atoms' orbitals, made orthogonal by Löwdin's method, and our own script averages over energy, so counts and shares are approximate.", "A shell's centre is the mean energy of the middle 80% of its filled states, over all its element's atoms, and its marks are the means around their 10% and 90% points. Its count includes its share of the bonds, so a formally empty shell has one too.", "What a shell has below the lowest energy that is counted, as in the 2s bands of N, O and F, is left out, so its count can be short.", "Energies are from the valence-band top, and states are counted down to −12 eV. A shell may have gaps between its marks, so its centre is a mean and needn't be a level. Weight in a distant band can pull a mark far out, and the centre too.", "The U lowers the filled states of the shell that it acts on and raises the empty ones, so these figures depend on its size.", "The shares of the highest filled and the lowest empty state are means over any states that are degenerate with them. Those within 0.3 eV can differ, since a flatter band nearby can outweigh that state.", "The rest of the states lies in shells that aren't named, such as most elements' outer s, or in no orbital, as between the atoms. Most metals' empty p shells aren't projected on, so their neighbours' counts and shares take in part of that weight.", "The empty d shell of Ca is projected on for the shares, and not for the counts.", "The d shell of Ca is wide enough to take in part of the neighbours' states, so its weight in the filled states can be too high.", "The remaining notes are on the crystal's structure and ground state.", "In our tests on oxides, the gap in r²SCAN with a U missed measured ones by 0.5 eV on average, and was about as often too wide as too narrow.", "r²SCAN+U can choose the wrong magnetic order, or give one to a crystal that really has none."], "caution": "The crystal's structure or ground state is in some doubt; see the notes after the results.", "values": {"filled_shells": {"Co 3d": {"electrons_per_atom": 7.2, "centre_eV": -2.74, "lower_mark_eV": -4.3, "upper_mark_eV": -0.3}, "O 2p": {"electrons_per_atom": 5.4, "centre_eV": -1.55, "lower_mark_eV": -2.8, "upper_mark_eV": -0.6}}, "shares_within_0.3_eV_of_the_valence_band_top_percent": {"O 2p": 59, "Co 3d": 36, "Ca 3d": 3, "the rest": 2}, "shares_within_0.3_eV_of_the_conduction_band_bottom_percent": {"Co 3d": 88, "Ca 3d": 7, "O 2p": 4, "the rest": 1}, "shares_of_the_highest_filled_state_percent": {"O 2p": 51, "Co 3d": 46, "Ca 3d": 1, "the rest": 1}, "shares_of_the_lowest_empty_state_percent": {"Co 3d": 79, "Ca 3d": 17, "O 2p": 4, "the rest": 1}, "other_spins_edge_below_the_valence_band_top_eV": 0.12, "other_spins_edge_above_the_conduction_band_bottom_eV": 1.12, "top_and_bottom_have_opposite_spins": false}, "structure": {"cell": {"a": 5.76, "b": 10.001, "c": 5.757, "beta": 109.44}, "sites": [["Ca", "2a", 0, 0, 0], ["Ca", "4g", 0, 0.3361, 0], ["Ca", "4h", 0, 0.1675, 0.5], ["Co", "2d", 0, 0.5, 0.5], ["O", "4i", 0.2593, 0, 0.7417], ["O", "8j", 0.2434, 0.3385, 0.7457]], "relaxed_in": "r²SCAN+U (U = 2.3 eV on Co)", "starting_structure": "a calculated one from the Alexandria database"}, "ground_state": {"method": "r²SCAN+U", "program": "our DFT code", "energy_above_hull_meV_per_atom": 39, "magnetic_order": "ferromagnetic", "kind_of_order_is_decided_in_this_method": false}, "notes_on_the_results": {"notes": ["The remaining notes are on the crystal's structure and ground state.", "The magnetic order is undecided, since the lowest states are too close to rank with confidence.", "The gap depends on the order: in r²SCAN+U and on the same k-points, another state, with opposed spins and no net moment, has a gap that is 0.14 eV wider.", "The electrons with a U may settle in several states, and this is the lowest that a search found in this cell."]}, "run_times": {"this_property": ["Our DFT code, r²SCAN+U single point with density of states, 2 runs (12 atoms, 180 k-points, 1,440-point k-mesh for the density of states, spin-polarised): 52 s each on 16 vCPUs (AMD EPYC).", "Of these, the runs added for the analysis of the shells (methods run: r²SCAN+U) used 14 vCPU-minutes.", "Of these, the runs added for the analysis of the band edges (methods run: r²SCAN+U) used 14 vCPU-minutes.", "A calculation may also rest on runs that weren't added for it."]}}